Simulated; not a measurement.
{"formula": "Ca2Mg6Ge3", "space_group": "P-62m", "property": "Bader charges", "method": {"name": "r²SCAN, with Bader's analysis of the density", "program": "our DFT code", "known_error": "In our tests on over 100 crystals, our DFT code's and VASP's mean charges of an element differed by 0.01 e in the median, and by about 0.3 e at most, in perchlorates, where our DFT code's match a calculation with all the electrons."}, "notes": ["Sites are numbered by element in the order of the structure's list, and are given only where an element's atoms differ by 0.05 e or more.", "A Bader charge is not an oxidation state: in a salt it's usually smaller, and in an alloy it also counts how the atoms share the space.", "Our own script averages the atoms' charges, and gives any maximum of the density on a bond between two like atoms of a non-metal or metalloid to those atoms.", "Electrons between the atoms, as in an electride, count as an atom's unless the density has a maximum there."], "values": {"mean_charges_e": {"Ca": 1.4, "Mg": 1.28, "Ge": -3.02}, "charges_of_unlike_sites_e": {"Mg1": 1.14, "Mg2": 1.41}, "mean_basin_volumes_Å3": {"Ca": 16.4, "Mg": 9.9, "Ge": 50.6}, "electrons_outside_the_atoms_per_formula_unit": 1.41}, "structure": {"cell": {"a": 8.196, "c": 4.47}, "sites": [["Ca", "2c", "1/3", "2/3", 0], ["Mg", "3f", 0.208, 0, 0], ["Mg", "3g", 0.703, 0, 0.5], ["Ge", "3g", 0.3773, 0, 0.5]], "relaxed_in": "r²SCAN", "starting_structure": "a calculated one from the Open Quantum Materials Database"}, "ground_state": {"method": "r²SCAN", "program": "our DFT code", "energy_above_hull_meV_per_atom": 119, "magnetic_order": "none"}, "notes_on_the_results": {"notes": ["The density has maxima away from the nuclei, whose 1.41 electrons per formula unit belong to no atom.", "The basins leave out 6% of the cell, where the density is under 0.001 electrons per bohr³ or belongs to no atom."]}, "run_times": {"this_property": ["Our DFT code, r²SCAN single point with Bader charges (11 atoms, 396 k-points): 59 s on 4 vCPUs (Intel Xeon)."]}}